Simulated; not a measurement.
{"step": "chd* → cyclo[CH2CHCHCHCHCH]* + H*", "covered_by": "H*, 12 in the cell, or 11.8 a nm²", "abbreviations": {"chd": "1,3-cyclohexadiene, C6H8"}, "face": "Ru(0001)", "about": "Part of a network of reactions for the thermal atomic layer deposition of Ru on itself. The slab was cut from the crystal at rev-vdW-DF2's lattice (a = 2.711, c = 4.276 Å), and is 6.4 Å thick, with its lowest 50% of atoms held. In rev-vdW-DF2's tests of this slab with Cl, CO and an adatom, a finer k-mesh than the energies' moved an energy of adsorption by up to 0.01 eV (0.5%), a wider cell (where the site was the same) by 0.01 eV (0.6%), and more held layers by 0.07 eV (3.3%), where the percentages are of those energies' mean size.", "method": "Plane-wave PAW DFT in our DFT code. rev-vdW-DF2 made the structures and vibrations, from starts that learned potentials proposed, and r²SCAN+rVV10, optB88-vdW and RPBE are single points on those structures. optB88-vdW is close kin to rev-vdW-DF2, so their agreement shows little. RPBE has no dispersion, so it binds large fragments too weakly, to the slab and to each other. A star marks what is adsorbed. Energies are electronic, with no zero-point energy unless they say so. PET-MAD ran with D3 dispersion. The slab is Ru64, with its lowest 32 atoms held, in a cell of 1.02 nm² by 25 Å, with a dipole correction. Its k-mesh is 2×2 shifted for structures and 3×3 shifted for energies, which are extrapolated from a Gaussian smearing of 0.2 eV. Each energy had a search for lower electronic states. rev-vdW-DF2's also tested for a magnet, and the other methods have spin only where it found one. In a bond or a structure the slab's atoms are marked (s) and the layer's (l), and z is from the slab's highest atom under the layer alone. Atoms count as bonded within 1.22 times the sum of their covalent radii plus 0.1 Å, and hollows of different stacking aren't told apart. Wavenumbers are with the slab held still, so by the reduced mass the stretch of a bond to one of its atoms is too low, by up to about half where that atom is much the lighter. The layer is held still too, so the stretch of a heavy atom's bond to one of its light atoms can be several times too low. The layer's copies are spectators, and whatever the equation names is added to them. Every structure has that same count, which stay whole on the slab but are arranged anew, and its energy is taken against the layer alone, as its own search arranged it, which needn't be the lowest way. What is added can squeeze the spectators into the rest of a small cell, which can cost more than on a wide face at this coverage. Only a metal atom that is added, bare or in a complex, may bond to spectators, and not if one of its ligands is their like. Any other bond to one counts as another species, and so as another step. Whether such a layer would form, or last at a process's temperature, isn't tested here. Each reactant and product is at its lowest found, in a cell of its own with the whole layer.", "the_layer_alone_in_rev-vdW-DF2": {"copies_by_their_bonds": {"H to 3 Ru": 12}}, "search": "The learned potential PET-MAD began 18 scans and 40 guesses with the bonds half made, tried tops in 64 further arrangements of the spectators, and refined the lowest. DFT tried 1 of its lowest paths, and a lower one may exist. Moves between sites, of the spectators too, are taken to be faster than the step.", "known_errors": ["Against 15 barriers of small molecules on Ru, Rh, Ir and NiAl, derived from measurements (three are those of functionals that match molecular beams, one of them RPBE), the mean absolute error was 0.41 eV (46% of the mean size) in rev-vdW-DF2, 0.50 (55%) in r²SCAN+rVV10, 0.35 (39%) in optB88-vdW and 0.16 (18%) in RPBE. On average rev-vdW-DF2 put the 7 from the gas 0.56 eV (77%) too low, the 5 splittings on the surface 0.29 eV (31%) too low and the 3 recombinations 0.28 eV (22%) too high. In rev-vdW-DF2, 29 differences between them of over 0.2 eV (0.87 on average) were 58% off, and 86% had the right sign. So rev-vdW-DF2 missed our pass mark (0.2 eV and 25%, with differences under 50% off and 85% right in sign). RPBE met it. Trends between faces are barely tested. No measured case had a halogen, a precursor or a large ligand, or was on Mo or a silicide.", "That check is of clean faces. Among spectators only two values were checked, water's binding among O on Ru and CO's barrier to burning among O on Rh (with 0.44 of a layer, against the measured 0.5), and the mean absolute error was 0.18 eV (20% of the mean size) in rev-vdW-DF2, 0.33 (37%) in r²SCAN+rVV10, 0.18 (21%) in optB88-vdW and 0.27 (30%) in RPBE. These are too few for a pass.", "A lower arrangement may exist. A fragment that is no step's reactant has seldom had such a start.", "Of 161 random states and tops on covered faces, a search twice as long from another seed found one lower by over 0.1 eV for 29 (18%), by 1.12 eV at most, and only a higher one for 25. It found one for 1 of the 2 that had none.", "In 14 random cases with no spin in the narrower cells, VASP's r²SCAN+rVV10 gave the saddles' heights over their two ends within 0.008 eV of this program's on average (1.0% of their mean size), and 0.04 eV at worst."], "outcome": "The top is a saddle that was converged on DFT's forces, with a negative curvature along its mode. DFT relaxations from its two sides gave the structures before and after it. Those could stop at 0.05 eV/Å, so either may be a shelf and no true minimum.", "top_above_the_reactants_eV": {"covered": {"rev-vdW-DF2": 0.27, "r²SCAN+rVV10": 0.23, "optB88-vdW": 0.37, "RPBE": 0.4, "range": "0.17 eV, 54% of their mean size (0.14 eV without RPBE)"}, "clean": {"rev-vdW-DF2": 0.02, "r²SCAN+rVV10": 0.02, "optB88-vdW": 0.09, "RPBE": 0.1}}, "top_above_the_free_molecule_eV": {"covered": {"rev-vdW-DF2": -1.47, "r²SCAN+rVV10": -1.81, "optB88-vdW": -1.24, "RPBE": 0.47, "range": "2.28 eV, 183% of their mean size (0.57 eV without RPBE)", "signs": "differ, but only by RPBE's"}, "clean": {"rev-vdW-DF2": -2.46, "r²SCAN+rVV10": -2.87, "optB88-vdW": -2.2, "RPBE": -0.62}}, "rise_of_the_top_from_the_clean_face_eV": {"rev-vdW-DF2": 0.98, "r²SCAN+rVV10": 1.06, "optB88-vdW": 0.95, "RPBE": 1.08, "range": "0.13 eV, 13% of their mean size (0.11 eV without RPBE)", "signs": "agree"}, "rates": {"about": "By transition-state theory, at kT/h over the highest in free energy of the top and the two sides, with no tunnelling, diffusion or count of equivalent paths. Where two fragments meet, a constant is per site, and is to be multiplied by both coverages. The adsorbate's atoms vibrate harmonically on a rigid slab, with imaginary modes and those under 50 cm⁻¹ raised to that, which understates the entropy of what is loosely bound. They leave out the layer's own vibrations and the entropy of its arrangements. The products apart have no energy here, so no rise to them is counted.", "°C": [200, 300, 400], "forward": {"rev-vdW-DF2_zero_point_change_to_the_top_eV": -0.12, "rev-vdW-DF2_prefactor_over_the_top_at_300_°C_per_s": "6.8e+12", "log10_rate_constant_per_s": {"rev-vdW-DF2": [11.2, 11.6, 11.8], "r²SCAN+rVV10": [11.7, 11.9, 12.1], "optB88-vdW": [10.1, 10.6, 11.0], "RPBE": [9.9, 10.4, 10.8], "range": [1.8, 1.5, 1.3], "range_without_RPBE": [1.6, 1.3, 1.1]}}, "from_the_gas": {"about": "Of an ideal gas that is trapped at every collision, and then either leaves or takes this step, on 15 sites a nm². It assumes a free way to where the path begins, which may be a ready hole in the layer, so the real chance may be orders of magnitude lower.", "collisions_per_site_and_s_at_10_Pa": [9000.0, 8200.0, 7600.0], "log10_chance_per_collision_if_the_way_in_is_free": {"rev-vdW-DF2": [0.0, 0.0, 0.0], "r²SCAN+rVV10": [0.0, 0.0, 0.0], "optB88-vdW": [0.0, 0.0, 0.0], "RPBE": [-9.6, -8.8, -8.2], "range": [9.6, 8.8, 8.2], "range_without_RPBE": [0.0, 0.0, 0.0]}}}, "in_rev-vdW-DF2": {"apart": {"chd*": "C to 1 Ru (×4)", "H*": "H to 3 Ru"}, "along_the_path": {"before": {"eV_against_the_top_on_the_structures_mesh": -0.06, "parting_C7–H8_Å": 1.17, "bonded": "C to 1 Ru (×4); H to 1 Ru"}, "top": {"eV_against_the_top_on_the_structures_mesh": 0.0, "parting_C7–H8_Å": 1.39, "bonded": "C to 1 Ru (×5); H to 1 Ru"}, "after": {"eV_against_the_top_on_the_structures_mesh": -0.45, "parting_C7–H8_Å": 2.22, "bonded": "C to 1 Ru (×5); H to 3 Ru"}}, "at_the_top": {"bonds_to_the_slab_Å": {"C1–Ru(s)": [2.37], "C3–Ru(s)": [2.18], "C5–Ru(s)": [2.39], "C7–Ru(s)": [2.3], "H8–Ru(s)": [1.74], "C13–Ru(s)": [2.24]}, "own_bonds_Å": {"C1–C3": 1.45, "C3–C5": 1.45, "C5–C7": 1.46, "C7–H8": 1.39, "C7–C10": 1.51, "C1–C13": 1.42, "C10–C13": 1.51}, "bader_charge_e": -0.24, "bader_charges_e": {"C1": -0.11, "C3": -0.1, "C5": -0.13, "C7": -0.09, "C10": 0.06, "C13": -0.1}, "work_function_eV": {"the_layer_alone": 5.26, "with_it": 4.12}, "wavenumbers_cm-1": "571i 99 124 136 244 261 284 389 485 525 530 579 626 816 825 835 840 898 916 934 970 996 1061 1121 1124 1133 1173 1267 1290 1332 1361 1386 1405 1429 1643 2855 2916 2963 2983 3028 3052 3064", "to_the_nearest_spectators_Å": ["H8–H(l) 2.27", "C13–H(l) 2.30", "H6–H(l) 2.32"], "structure_Å": "C1 0.00 0.00 2.19; H2 -0.91 0.57 2.42; C3 -0.11 -1.44 2.15; H4 -0.97 -1.90 2.65; C5 1.10 -2.22 2.05; H6 1.00 -3.29 2.27; C7 2.41 -1.63 2.34; H8 3.40 -1.66 1.36; H9 3.05 -2.33 2.90; C10 2.41 -0.22 2.88; H11 3.38 0.27 2.69; H12 2.31 -0.27 3.99; C13 1.27 0.61 2.34; H14 1.27 1.64 2.72; Ru(s) 0.92 0.71 0.13; Ru(s) -0.45 -1.60 0.00; Ru(s) 2.26 -1.64 0.04; H(l) 4.98 -0.07 1.02; H(l) 0.87 2.39 0.93; H(l) 2.30 -4.74 1.03"}}, "doubts": ["The barrier to getting through the layer from the gas has no estimate here, and may be what limits this step."], "run_times": ["a search for a fragment's layers with the learned potential PET-MAD (88 atoms): 776 s on 16 vCPUs (AMD EPYC).", "anneals by molecular dynamics, and relaxations with a learned potential, and not DFT (76 atoms): 118 s on one shared H100.", "relaxations with a learned potential, and not DFT (76 atoms): 1 s on one shared H100.", "rev-vdW-DF2 relaxation of a slab in our DFT code, 4 runs (76 atoms): 24 to 34 s each on 16 vCPUs (AMD EPYC).", "rev-vdW-DF2 single point on a slab in our DFT code, with a search for lower electronic states, 4 runs (76 to 90 atoms): 15 to 330 s each on 16 vCPUs (AMD EPYC).", "a search for a fragment's poses with the learned potential PET-MAD (78 atoms): 195 s on 16 vCPUs (AMD EPYC).", "a search for a step's saddles with the learned potential PET-MAD, 2 runs (78 to 90 atoms): 578 to 1,892 s each on 16 vCPUs (AMD EPYC).", "a search for a fragment's poses among spectators with the learned potential PET-MAD (90 atoms): 325 s on 16 vCPUs (AMD EPYC).", "rev-vdW-DF2 search for a saddle and its ends in our DFT code, with the learned potential PET-MAD choosing the steps (90 atoms): 678 s on 16 vCPUs (Intel Xeon).", "r²SCAN+rVV10 single point on a slab in our DFT code, with a search for lower electronic states, 2 runs (76 to 90 atoms): 146 to 193 s each on 16 vCPUs (AMD EPYC, Intel Xeon).", "optB88-vdW single point on a slab in our DFT code, with a search for lower electronic states, 2 runs (76 to 90 atoms): 32 to 200 s each on 16 vCPUs (AMD EPYC, Intel Xeon).", "RPBE single point on a slab in our DFT code, with a search for lower electronic states, 2 runs (76 to 90 atoms): 27 to 76 s each on 16 vCPUs (AMD EPYC).", "rev-vdW-DF2 force constants of an adsorbate by finite differences in our DFT code, 3 runs (90 atoms): 405 to 832 s each on 16 vCPUs (AMD EPYC, Intel Xeon)."]}